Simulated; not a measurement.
{"formula": "VNi3", "space_group": "I4/mmm", "property": "relaxed structure and ground state", "method": {"name": "r²SCAN-L", "program": "VASP 6.6.1", "in_general": "The crystal is relaxed with density functional theory in VASP, a plane-wave PAW code, using r²SCAN-L, a meta-GGA functional that takes the density's Laplacian in place of the orbitals' kinetic energy, with spin. DFT starts from a learned potential's guess (PET-MAD or PET-OMat) where that lies near the starting structure, and from the starting structure too where the guess goes far. A few collinear magnetic orders are tried wherever a moment survives, and the relaxation keeps the starting symmetry unless such an order lowers it. All this is at 0 K, for perfectly ordered crystals, without zero-point energy, spin–orbit coupling, a Hubbard U or long-range dispersion forces. VASP gives the energies, forces and stresses, and our own optimiser moves the atoms and the cell, with the stress corrected for the finite cutoff. With moments it converges badly in VASP at these settings. In our tests on 16 small magnets a tenth of its runs failed, and only four crystals had a result after four or more hours on 16 CPUs. Four elements that it doesn't take here converged in it to energies that seem too low by over 0.1 eV per atom, and a compound could do the same.", "caveats": ["In our tests this functional took one or more elements, which it isn't run on, to energies that seem too low by over 0.1 eV per atom. A compound could do the same."]}, "values": {"volume_Å3_per_atom": 11.09, "density_g_per_cm3": 8.5, "formation_energy_eV_per_atom": -0.226, "band_gap_eV": 0.0, "magnetic_order": "none"}, "structure": {"cell": {"a": 3.516, "c": 7.177}, "sites": [["V", "2a", 0, 0, 0], ["Ni", "2b", 0, 0, 0.5], ["Ni", "4d", 0, 0.5, 0.25]], "relaxed_in": "r²SCAN-L", "starting_structure": "a measured one from the Crystallography Open Database", "before_relaxation": {"space_group": "I4/mmm", "cell": {"a": 3.54, "c": 7.22}, "sites": [["V", "2a", 0, 0, 0], ["Ni", "2b", 0, 0, 0.5], ["Ni", "4d", 0, 0.5, 0.25]]}}, "measured": ["Measured at an unlisted temperature: a = 3.540 Å and c = 7.220 Å (High Temp. Alloys: Theory Des., Conf. Proc., page 115, 1984; COD 1537762). The relaxed volume is 1.9% smaller."], "notes_on_the_results": {"notes": ["Relaxed VNi₃: space group I4/mmm, 4 atoms in the primitive cell, 11.09 Å³ per atom, 8.50 g/cm³", "Neighbours: V has 12 Ni (4 at 2.49 and 8 at 2.51 Å) [cuboctahedron]. Ni1 has 4 V at 2.49 Å and 8 Ni at 2.51 Å [cuboctahedron]. Ni2 has 8 Ni (4 at 2.49 and 4 at 2.51 Å) and 4 V at 2.51 Å [cuboctahedron]. The shortest V–V distance is 3.52 Å.", "Formation energy: −0.226 eV per atom, from bcc V (space group Im-3m) and ferromagnetic fcc Ni (space group Fm-3m).", "Magnetism: no moments. No lower state came from starting with parallel or opposed spins.", "Band gap (r²SCAN-L): none, so it is a metal. The density of states at the Fermi level, averaged over about 0.1 eV, is 0.61 per eV per atom."]}, "run_times": {"this_calculation": ["VASP, r²SCAN-L single point, 6 runs (light settings): from 57 s (4 atoms, 600 k-points) to 6.4 min (8 atoms, 300 k-points, spin-polarised) on 4 vCPUs, summing to 17 min.", "VASP, r²SCAN-L single point, 2 runs (8 atoms, 300 k-points, spin-polarised, light settings): 2.7 to 4.6 min each on 16 vCPUs.", "The learned potential PET-OMat, finite-difference Hessian to precondition DFT's relaxation, 2 runs (4 atoms): 8 s each on 4 vCPUs.", "VASP, r²SCAN-L relaxation (4 atoms, 432 k-points, 3 steps): 3.1 min on 4 vCPUs (AMD EPYC).", "VASP, r²SCAN-L relaxation (4 atoms, 15×15×15 k-mesh, 4 steps): 7.6 min on 16 vCPUs (AMD EPYC).", "VASP, r²SCAN-L single point with band energies (4 atoms, 972 k-points, bands at 307 k-points): 2.5 min on 16 vCPUs (AMD EPYC).", "Together these used 6.0 vCPU-hours."]}}